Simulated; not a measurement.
{"formula": "Nb3Cu3C", "space_group": "Fd-3m", "property": "orbital make-up of the electronic states", "method": {"name": "r²SCAN, with Löwdin's projections of the states", "program": "our DFT code", "known_error": "In our tests on 61 crystals, our DFT code and VASP agreed within 0.05 eV on a centre and 1 point on a share nine times in ten, but another choice of orbitals often changes a share by 10 to 60% of itself, and typically moves a centre by 0.1 eV, or by 0.3 for an early metal's d and 0.7 for a metal's p."}, "notes": ["Our DFT code projects the states on free atoms' orbitals, made orthogonal by Löwdin's method, and our own script averages over energy, so counts and shares are approximate.", "A shell's centre is the mean energy of the middle 80% of its filled states, over all its element's atoms, and its marks are the means around their 10% and 90% points. Its count includes its share of the bonds, so a formally empty shell has one too.", "Energies are from the Fermi level, and states are counted down to −12 eV, or −17 for Nb 4d and C 2p. A shell may have gaps between its marks, so its centre is a mean and needn't be a level. Weight in a distant band can pull a mark far out, and the centre too.", "Densities of states are of both spins, and are converged to about 5%, except beside narrow peaks and in dips. Those at the Fermi level are averaged over about 0.1 eV, so beside a steep edge they take in its tail.", "The rest of the states lies in shells that aren't named, such as most elements' outer s, or in no orbital, as between the atoms. Most metals' empty p shells aren't projected on, so their neighbours' counts and shares take in part of that weight."], "values": {"filled_shells": {"Nb 4d": {"electrons_per_atom": 4.2, "centre_eV": -2.58, "lower_mark_eV": -6.2, "upper_mark_eV": -0.4}, "Cu 3d": {"electrons_per_atom": 9.7, "centre_eV": -3.08, "lower_mark_eV": -4.2, "upper_mark_eV": -1.8}, "C 2p": {"electrons_per_atom": 3.2, "centre_eV": -4.4, "lower_mark_eV": -6.0, "upper_mark_eV": -2.6}}, "states_at_the_fermi_level_per_eV_per_atom": 0.5, "mean_states_per_eV_per_atom_in_ranges_from_the_fermi_level": {"−1.5 to 0 eV": 0.69, "−0.3 to 0 eV": 0.73, "0 to 0.3 eV": 0.57, "0 to 1.5 eV": 0.56}, "shares_at_the_fermi_level_percent": {"Nb 4d": 64, "Cu 3d": 12, "C 2p": 3, "the rest": 21}, "states_at_the_fermi_level_per_eV_per_atom_of_its_element": {"Nb 4d": 0.75, "Cu 3d": 0.14, "C 2p": 0.091}}, "structure": {"origin_choice": 2, "cell": {"a": 11.521}, "sites": [["Nb", "48f", 0.4409, 0.125, 0.125], ["Cu", "16c", 0, 0, 0], ["Cu", "32e", 0.2054, 0.2054, 0.2054], ["C", "16d", 0.5, 0.5, 0.5]], "relaxed_in": "r²SCAN", "starting_structure": "a calculated one from the Alexandria database"}, "ground_state": {"method": "r²SCAN", "program": "our DFT code", "energy_above_hull_meV_per_atom": 41, "magnetic_order": "none"}, "notes_on_the_results": {"notes": ["Within 1.5 eV of the Fermi level the density of states, per eV and atom and averaged over about 0.1 eV, is highest (0.96) at −0.30 eV. It stays above half of that from −0.53 to +1.18 eV. Within 1.5 eV of the Fermi level it is lowest (0.23) at the upper end of that range."]}, "run_times": {"this_property": ["Our DFT code, r²SCAN single point with density of states (28 atoms, 6×6×6 k-mesh, 10×10×10 k-mesh for the density of states): 51 s on 16 vCPUs (Intel Xeon)."]}}